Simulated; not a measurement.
{"formula": "AgCrTiS4", "space_group": "I2_12_12_1", "property": "altermagnetism and spin splitting", "method": {"name": "r²SCAN", "program": "dft", "known_error": "Its classing of a given order agreed with a second analysis for all 137 antiferromagnets in our tests, so it is as sure as the calculated order and structure."}, "notes": ["The remaining notes are on the crystal's structure and ground state.", "r²SCAN can choose the wrong magnetic order, or give one to a crystal that really has none."], "caution": "The crystal's structure or ground state is in some doubt; see the notes after the results.", "values": {"is_altermagnet": false, "largest_spin_moment_within_a_sphere_μB": 2.76, "best_other_order_less_best_altermagnet_meV_per_magnetic_atom": -33}, "structure": {"cell": {"a": 7.219, "b": 7.321, "c": 10.19}, "sites": [["Ag", "4c", 0, 0.25, 0.1274], ["Cr", "4a", 0.4984, 0, 0.25], ["Ti", "4b", 0.25, 0.7665, 0], ["S", "8d", 0.0031, 0.4764, 0.5114], ["S", "8d", 0.2201, 0.2516, 0.7376]], "relaxed_in": "r²SCAN", "starting_structure": "a calculated one from the Materials Project"}, "ground_state": {"method": "r²SCAN", "program": "dft", "energy_above_hull_meV_per_atom": 4, "magnetic_order": "antiferromagnetic"}, "notes_on_the_results": {"notes": ["In the calculated order, spins are parallel out to 3.66 Å, and opposed in all of the Cr–Cr pairs at 6.23 Å and in all at 6.26 Å. The real crystal's pattern can be another.", "It isn't an altermagnet, since a translation takes one spin's atoms to the other's, which makes the two spins' bands the same at every k-point. Of the orders that were searched, the best altermagnet lies 33 meV per Cr higher. That compares the best order of each sort on the structure and k-points of the search's rougher runs, and so leaves out what each gains by relaxing.", "The remaining notes are on the crystal's structure and ground state.", "Calculated moments can open a gap as narrow as this crystal's in one that is really a metal, as r²SCAN's do in TaSe₂, though a real gap may also be wider."]}}